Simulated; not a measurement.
{"formula": "PdPt", "space_group": "R-3m", "property": "orbital make-up of the electronic states", "method": {"name": "r²SCAN, with Löwdin's projections of the states", "program": "our DFT code", "known_error": "In our tests on 61 crystals, our DFT code and VASP agreed within 0.05 eV on a centre and 1 point on a share nine times in ten, but another choice of orbitals often changes a share by 10 to 60% of itself, and typically moves a centre by 0.1 eV, or by 0.3 for an early metal's d and 0.7 for a metal's p."}, "notes": ["Our DFT code projects the states on free atoms' orbitals, made orthogonal by Löwdin's method, and our own script averages over energy, so counts and shares are approximate.", "A shell's centre is the mean energy of the middle 80% of its filled states, over all its element's atoms, and its marks are the means around their 10% and 90% points. Its count includes its share of the bonds, so a formally empty shell has one too.", "Energies are from the Fermi level, and states are counted down to −12 eV. A shell may have gaps between its marks, so its centre is a mean and needn't be a level. Weight in a distant band can pull a mark far out, and the centre too.", "Densities of states are of both spins, and are converged to about 5%, except beside narrow peaks and in dips. Those at the Fermi level are averaged over about 0.1 eV, so beside a steep edge they take in its tail.", "The rest of the states lies in shells that aren't named, such as most elements' outer s, or in no orbital, as between the atoms. Most metals' empty p shells aren't projected on, so their neighbours' counts and shares take in part of that weight.", "These states are calculated without spin–orbit coupling, which would split Pt 5d."], "structure": {"cell": {"a": 2.763, "c": 13.669}, "sites": [["Pd", "3a", 0, 0, 0], ["Pt", "3b", 0, 0, 0.5]], "relaxed_in": "r²SCAN", "starting_structure": "a calculated one from the Materials Project"}, "values": {"filled_shells": {"Pd 4d": {"electrons_per_atom": 9.2, "centre_eV": -2.62, "lower_mark_eV": -5.1, "upper_mark_eV": -0.4}, "Pt 5d": {"electrons_per_atom": 8.9, "centre_eV": -3.27, "lower_mark_eV": -5.7, "upper_mark_eV": -0.6}}, "states_at_the_fermi_level_per_eV_per_atom": 1.8, "mean_states_per_eV_per_atom_in_ranges_from_the_fermi_level": {"−1.5 to 0 eV": 1.57, "−0.3 to 0 eV": 2.15, "0 to 0.3 eV": 1.36, "0 to 1.5 eV": 0.52}, "shares_at_the_fermi_level_percent": {"Pd 4d": 49, "Pt 5d": 48, "the rest": 4}, "states_at_the_fermi_level_per_eV_per_atom_of_its_element": {"Pd 4d": 1.76, "Pt 5d": 1.72}}, "ground_state": {"method": "r²SCAN", "program": "our DFT code", "energy_above_hull_meV_per_atom": 0, "magnetic_order": "none"}, "notes_on_the_results": {"notes": ["Within 1.5 eV of the Fermi level the density of states, per eV and atom and averaged over about 0.1 eV, is highest (2.25) at −0.15 eV. Within 1.5 eV of the Fermi level it is lowest (0.24) at +1.10 eV."]}, "run_times": {"this_property": ["Our DFT code, r²SCAN single point with density of states (2 atoms, 15×15×15 k-mesh, 28×28×28 k-mesh for the density of states): 24 s on 4 vCPUs (AMD EPYC)."]}}